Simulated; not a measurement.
{"formula": "Ca4Rh3H12", "space_group": "Im-3m", "property": "Bader charges", "method": {"name": "r²SCAN, with Bader's analysis of the density", "program": "our DFT code", "known_error": "In our tests on over 100 crystals, our DFT code's and VASP's mean charges of an element differed by 0.01 e in the median, and by about 0.3 e at most, in perchlorates, where our DFT code's match a calculation with all the electrons."}, "notes": ["Sites are numbered by element in the order of the structure's list, and are given only where an element's atoms differ by 0.05 e or more.", "A Bader charge is not an oxidation state: in a salt it's usually smaller, and in an alloy it also counts how the atoms share the space.", "Our own script averages the atoms' charges, and gives any maximum of the density on a bond between two like atoms of a non-metal or metalloid to those atoms.", "Electrons between the atoms, as in an electride, count as an atom's unless the density has a maximum there."], "values": {"mean_charges_e": {"Ca": 1.49, "Rh": -0.33, "H": -0.41}, "charges_of_unlike_sites_e": {"H1": -0.34, "H2": -0.48}, "mean_basin_volumes_Å3": {"Ca": 12.9, "Rh": 18.3, "H": 7.1}}, "structure": {"cell": {"a": 7.26}, "sites": [["Ca", "8c", 0.25, 0.25, 0.25], ["Rh", "6b", 0, 0.5, 0.5], ["H", "12d", 0.25, 0, 0.5], ["H", "12e", 0.2669, 0, 0]], "relaxed_in": "r²SCAN", "starting_structure": "a calculated one from the Materials Project"}, "ground_state": {"method": "r²SCAN", "program": "our DFT code", "energy_above_hull_meV_per_atom": 0, "magnetic_order": "none"}, "run_times": {"this_property": ["Our DFT code, r²SCAN single point with Bader charges (19 atoms, 8×8×8 k-mesh): 14 s on 4 vCPUs (AMD EPYC)."]}}